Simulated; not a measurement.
{"formula": "Rb2Ag2HgCl6", "space_group": "R-3m", "property": "effective masses", "method": {"name": "r²SCAN+rVV10 without spin–orbit coupling or phonons, as the bare bands' conductivity masses, averaged over each edge's carriers at 300 K", "program": "The DFT code and BoltzTraP2 26.3.1", "known_error": "In our tests against HSE06 with spin–orbit coupling, r²SCAN's mean masses were 8% off for the electrons of 12 semiconductors and 13% off for the holes of nine, which were mostly too light."}, "notes": ["A carrier's mass is the harmonic mean over directions.", "The distance to the next band is the least at one k-point, among the states within 0.1 eV of the edge.", "Spin–orbit coupling on its heavy atoms can change the masses markedly.", "Spin–orbit coupling splits a degenerate valence top, and can make the holes' density-of-states mass lighter.", "The remaining notes are on the crystal's structure and ground state.", "r²SCAN+rVV10 puts Cu's and Ag's filled d levels too high, so such a compound's gap is typically 1 to 2 eV too narrow, and can close."], "structure": {"cell": {"a": 7.779, "c": 18.977}, "sites": [["Rb", "6c", 0, 0, 0.2284], ["Ag", "6c", 0, 0, 0.4252], ["Hg", "3a", 0, 0, 0], ["Cl", "18h", 0.1518, 0.8482, 0.0889]], "relaxed_in": "r²SCAN+rVV10", "starting_structure": "a calculated one from the Alexandria database"}, "values": {"electron_mass_mₑ": 0.26, "electron_masses_by_direction_mₑ": {"in the ab plane": 0.24, "along c": 0.31}, "electron_density_of_states_mass_mₑ": 0.26, "effective_density_of_conduction_states_at_300_K_per_cm3": 3.2e+18, "conduction_bottom_at": "Γ", "distance_to_the_next_conduction_band_eV": 2.44, "hole_mass_mₑ": 1.8, "hole_masses_by_direction_mₑ": {"in the ab plane": 1.4, "along c": 7.2}, "hole_density_of_states_mass_mₑ": 6.1, "effective_density_of_valence_states_at_300_K_per_cm3": 3.8e+20, "valence_top_at": "Γ", "distance_to_the_next_valence_band_eV": 0.0}, "ground_state": {"method": "r²SCAN+rVV10", "program": "dft", "energy_above_hull_meV_per_atom": 105, "magnetic_order": "none"}, "notes_on_the_results": {"notes": ["Two bands meet at the valence top, to within 5 meV."]}, "run_times": {"this_property": ["r²SCAN+rVV10 single point with band energies (11 atoms, 3×3×3 k-mesh, bands at 28 k-points): 29 s on 4 vCPUs (Intel Xeon).", "r²SCAN+rVV10 single point with band energies, 5 runs (11 atoms, 3×3×3 k-mesh): from 8 s (bands at 64 k-points) to 21 s (bands at 320 k-points) on 16 vCPUs (Intel Xeon), summing to 78 s.", "BoltzTraP2, band interpolation and Boltzmann transport (11 atoms, 5 bands, 484 irreducible k-points): 15 s on 4 vCPUs (AMD EPYC).", "Together these used 24 vCPU-minutes."]}}